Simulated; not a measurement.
{"material": "amorphous Ge₅₀Si₁₁S₃₉", "nominal_atomic_percent": {"Ge": 50.0, "S": 39.0, "Si": 11.0}, "how_its_cells_were_made": "A learned potential (a NEP) cooled 6 melts of about 100 atoms (starting temperature 1200 K) at 0.7 K/ps, under 0.3 GPa, and another, PET-MAD, annealed them. VASP, in r²SCAN+rVV10 without spin, then relaxed each glass's atoms and volume at 0 K. The melts were cooled under a load, which was chosen to bring six trial glasses near their measured densities. So fast a quench leaves more disorder than a real glass has, and the composition may really crystallise or unmix.", "cell": "Number 5 of 6. One cell's values scatter about the glass's.", "atoms_in_the_cell": {"Ge": 50, "S": 39, "Si": 11}, "structure": {"method": "A learned potential's quench, last relaxed in r²SCAN+rVV10 by our DFT code.", "cubic_cell_side_angstrom": 13.376, "positions_angstrom": {"Ge": [[10.52, 6.14, 9.99], [5.72, 8.94, 9.76], [1.99, 8.5, 7.32], [0.11, 2.73, 4.46], [9.19, 4.61, 8.6], [0.68, 11.75, 7.87], [12.79, 5.44, 13.28], [9.52, 0.34, 10.96], [7.01, 12.92, 10.97], [12.23, 9.47, 4.79], [2.34, 13.13, 9.3], [3.83, 8.5, 2.79], [2.97, 11.08, 10.63], [4.12, 9.09, 11.73], [9.75, 6.35, 2.58], [10.61, 2.56, 8.47], [9.27, 7.05, 11.88], [10.66, 5.92, 4.91], [8.35, 0.38, 6.37], [0.91, 5.44, 9.5], [4.45, 8.51, 7.63], [12.24, 3.73, 7.16], [11.09, 9.55, 7.02], [11.59, 11.6, 8.36], [8.89, 6.19, 6.66], [12.39, 4.88, 10.93], [13.07, 8.76, 10.68], [7.67, 12.12, 8.72], [6.14, 1.6, 9.85], [9.98, 0.14, 8.52], [5.58, 10.2, 6.22], [1.63, 8.05, 12.28], [9.41, 9.36, 11.1], [6.09, 12.54, 6.87], [6.84, 6.48, 12.26], [10.82, 6.75, 0.4], [0.99, 1.62, 10.93], [4.92, 5.28, 9.25], [4.49, 0.44, 8.27], [1.29, 5.98, 3.59], [9.54, 12.59, 0.15], [12.85, 7.05, 5.05], [11.84, 7.84, 8.7], [8.8, 8.65, 7.11], [11.48, 10.61, 10.63], [6.87, 3.77, 8.77], [0.99, 10.22, 5.88], [11.94, 2.52, 10.56], [0.23, 6.66, 7.43], [7.95, 9.75, 9.12]], "S": [[7.16, 12.46, 2.75], [5.16, 4.4, 0.96], [10.29, 2.14, 12.08], [8.56, 10.4, 13.06], [7.35, 9.16, 5.39], [9.56, 1.27, 2.83], [11.17, 3.65, 5.04], [10.59, 11.41, 2.2], [11.36, 12.43, 12.0], [1.16, 6.58, 0.71], [9.66, 12.08, 5.34], [5.95, 5.81, 3.9], [2.43, 2.72, 2.43], [1.93, 3.3, 9.21], [3.89, 13.2, 1.38], [1.68, 11.62, 12.49], [4.93, 6.26, 7.01], [0.11, 1.61, 6.73], [4.93, 10.41, 0.11], [1.97, 10.23, 2.18], [6.76, 3.41, 6.46], [1.76, 3.26, 12.52], [6.63, 6.83, 9.88], [12.48, 3.72, 1.36], [8.57, 4.5, 1.88], [11.68, 8.82, 0.77], [7.08, 1.38, 0.2], [7.59, 4.28, 11.82], [1.93, 13.16, 4.27], [1.69, 4.18, 5.58], [4.69, 2.47, 11.44], [8.53, 8.33, 2.46], [4.55, 10.53, 4.09], [6.23, 2.35, 3.48], [3.78, 1.87, 6.61], [1.32, 9.88, 9.32], [2.64, 7.61, 4.54], [0.36, 0.56, 1.18], [2.46, 6.64, 10.59]], "Si": [[0.88, 2.63, 0.91], [9.19, 12.61, 3.4], [1.93, 2.69, 7.11], [6.71, 5.45, 5.92], [3.13, 11.36, 0.62], [2.44, 11.08, 4.17], [6.58, 4.27, 2.58], [9.8, 9.58, 1.31], [6.11, 3.19, 12.84], [7.48, 1.16, 2.27], [2.16, 0.63, 2.32]]}}, "density": {"method": "The volume that VASP's r²SCAN+rVV10 gave after the learned potential's quench.", "known_error": "It was about 4% under the measured density in 32 chalcogenide glasses and films.", "g_per_cm3": 3.6}, "thermal_conductivity": {"method": "Calculated by the harmonic theory of Allen and Feldman, in r²SCAN+rVV10 without spin, by our plane-wave PAW DFT code. That relaxed the cell's atoms again at its volume, to 0.003 eV/Å, and found its force constants by perturbation theory, at 300 eV and Γ. They were interpolated to 4×4×4 wavevectors. The long-ranged forces of the Born charges are left out in this cell, and the levels there are smeared by 0.05 eV. A mode's diffusivity sums its couplings to the others by the heat flux, and we gave that sum's delta function a Gaussian's standard deviation of 0.63 meV, which is four spacings of the lower half of the modes. The modes have Bose–Einstein statistics, and the structure is frozen at every temperature. Anharmonicity, the long free paths of sound waves, any electrons' heat and a film's interfaces are left out.", "known_error": "It usually reads low, and it failed its check on changes. For about 35 chalcogenide glasses and films at room temperature, it gave a median of about 0.75 of the measured value, and 0.6 to 1.15 for eight in ten. Most bulk selenides read about 0.7, as did Ge₂Sb₂Te₅, the best-measured film, while one laboratory's films and two Te-rich glasses mostly read high. It followed the changes among bulk Ge–Ga–Se glasses, but among like tellurides it did worse than assuming none. Other temperatures are unchecked, and many such glasses soften or crystallise below 600 K.", "at_300_k_w_per_m_k": 0.265, "along_x_y_and_z_at_300_k_w_per_m_k": [0.217, 0.295, 0.281], "by_temperature_w_per_m_k": {"100 K": 0.217, "150 K": 0.243, "200 K": 0.255, "250 K": 0.261, "300 K": 0.265, "400 K": 0.268, "500 K": 0.27, "600 K": 0.271}, "notes_on_the_results": {"cautions": ["Its response to a field was very uneven, or off by over 10% by the program's estimate, so it was run again without the field."]}}, "run_times": ["r²SCAN+rVV10 relaxation, perturbation theory with a field and Allen–Feldman sums in our DFT code (100 atoms): 505 s on 16 vCPUs (AMD EPYC).", "r²SCAN+rVV10 relaxation, perturbation theory and Allen–Feldman sums in our DFT code (100 atoms): 659 s on 16 vCPUs (AMD EPYC)."]}